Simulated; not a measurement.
{"series": "on α-cristobalite SiO₂(101) with 4.9 single silanols per nm²: first TaCl₅ binds at O–H and loses Cl as HCl; then H₂O replaces the grafted group's Cl with OH, releasing HCl (four times); and in this step ZrL₄ binds at the grafted group's O–H and loses L as HL", "what_changes": "the ligand L", "about": "These values are gathered from the members' own records, and the series may have further members that aren't given here. A pair of members is compared in the methods that have both. The methods disagree on it if two put it in opposite orders, each by more than any stated margin, and it's otherwise too close to tell if one is within that margin. Signs are counted likewise. A percentage is null where the mean size is within the margin. Agreement between methods doesn't show that they're right.", "quantities": [{"quantity": "the largest rise on the whole way from the reactants to the products, any desorption included, in eV", "methods_and_checks": ["Plane-wave PAW DFT on slabs in VASP 6.6.1, with no zero-point terms. A learned potential proposed the structures, r²SCAN+rVV10 converged them, and any other method is a single point on those. This sort of step missed our check against measurements. Against 4 measured apparent activation energies, of silanes with silica's OH and of water with Al–CH₃, with zero-point terms added, r²SCAN+rVV10 was off by 0.27 eV on average (31% of their mean size), and too low in 2. On the same structures the error was 0.26 eV (30%) in HSE06-D3(BJ), 0.28 eV (33%) in rev-vdW-DF2, 0.48 eV (56%) in RPBE. Of 5 differences over 0.3 eV between those cases, r²SCAN+rVV10 had the right sign in 3, and was off by 0.45 eV (55%) on average. One reference was measured in supercritical CO₂, and one is our slope through two measured rates. No barrier of a metal precursor, or on a nitride, was checked. As a rough test of energies, one molecule's ligand exchanges in r²SCAN+rVV10 released this share of a whole cycle's measured heat, which includes the film's condensation: 72% for Al₂O₃. These checks, and any counts of repeated searches, are from calculations in our DFT code, another code. On our DFT code's structures for 81 cases, VASP's barriers and energies differed from that code's by a mean 0.016 eV in r²SCAN+rVV10 (1.4% of their mean size), by 0.009 eV or less in HSE06-D3(BJ) and RPBE (under 1%), and by 0.031 eV in rev-vdW-DF2 (3%). In the 38 quickest of 64 cases that were repeated whole, r²SCAN+rVV10's values differed by a median 0.013 eV (1%). But three of those searches ended with another path or site, and had values up to fourfold, or 1.5 eV, apart. RPBE has no dispersion term, so can put a state that dispersion binds, as it does a large adsorbed molecule, far too high. The methods' agreement is therefore also counted without it."], "members": [{"member": "Cl", "note": "In such a lowest product the bridging O usually keeps an H, and the graft can gain a further bond to the surface, which the value includes.", "r²SCAN+rVV10": 1.26, "HSE06-D3(BJ)": 1.22, "rev-vdW-DF2": 1.09, "RPBE": 0.98}, {"member": "NMe₂", "note": "No saddle was found. Its own record lists a doubt. Its largest rise ends at a product far above its lowest. In such a lowest product the bridging O usually keeps an H, and the graft can gain a further bond to the surface, which the value includes.", "r²SCAN+rVV10": 0.89, "HSE06-D3(BJ)": 0.87, "rev-vdW-DF2": 0.83, "RPBE": 0.0}], "agreement": {"margin": 0.03, "all methods but RPBE": {"on_each_member's_sign": {"agree": 2, "disagree": 0}, "on_each_pair's_order": {"agree": 1, "disagree": 0}}, "all methods": {"on_each_member's_sign": {"agree": 1, "disagree": 0, "too_close_to_tell": 1}, "on_each_pair's_order": {"agree": 1, "disagree": 0}}, "HSE06-D3(BJ) against r²SCAN+rVV10": {"on_each_member's_sign": {"agree": 2, "disagree": 0}, "on_each_pair's_order": {"agree": 1, "disagree": 0}, "mean_difference": -0.03, "mean_absolute_difference_as_percent_of_the_mean_size": 2.8, "mean_absolute_difference_in_changes_between_members_as_percent_of_their_mean_size": 5.4}, "rev-vdW-DF2 against r²SCAN+rVV10": {"on_each_member's_sign": {"agree": 2, "disagree": 0}, "on_each_pair's_order": {"agree": 1, "disagree": 0}, "mean_difference": -0.115, "mean_absolute_difference_as_percent_of_the_mean_size": 10.7, "mean_absolute_difference_in_changes_between_members_as_percent_of_their_mean_size": 29.7}, "RPBE against r²SCAN+rVV10": {"on_each_member's_sign": {"agree": 1, "disagree": 0, "too_close_to_tell": 1}, "on_each_pair's_order": {"agree": 1, "disagree": 0}, "mean_difference": -0.585, "mean_absolute_difference_as_percent_of_the_mean_size": 54.4, "mean_absolute_difference_in_changes_between_members_as_percent_of_their_mean_size": 164.9}}}, {"quantity": "the reaction energy, in eV", "methods_and_checks": ["Plane-wave PAW DFT on slabs in VASP 6.6.1, with no zero-point terms. A learned potential proposed the structures, r²SCAN+rVV10 converged them, and any other method is a single point on those. This sort of step missed our check against measurements. Against 4 measured apparent activation energies, of silanes with silica's OH and of water with Al–CH₃, with zero-point terms added, r²SCAN+rVV10 was off by 0.27 eV on average (31% of their mean size), and too low in 2. On the same structures the error was 0.26 eV (30%) in HSE06-D3(BJ), 0.28 eV (33%) in rev-vdW-DF2, 0.48 eV (56%) in RPBE. Of 5 differences over 0.3 eV between those cases, r²SCAN+rVV10 had the right sign in 3, and was off by 0.45 eV (55%) on average. One reference was measured in supercritical CO₂, and one is our slope through two measured rates. No barrier of a metal precursor, or on a nitride, was checked. As a rough test of energies, one molecule's ligand exchanges in r²SCAN+rVV10 released this share of a whole cycle's measured heat, which includes the film's condensation: 72% for Al₂O₃. These checks, and any counts of repeated searches, are from calculations in our DFT code, another code. On our DFT code's structures for 81 cases, VASP's barriers and energies differed from that code's by a mean 0.016 eV in r²SCAN+rVV10 (1.4% of their mean size), by 0.009 eV or less in HSE06-D3(BJ) and RPBE (under 1%), and by 0.031 eV in rev-vdW-DF2 (3%). In the 38 quickest of 64 cases that were repeated whole, r²SCAN+rVV10's values differed by a median 0.013 eV (1%). But three of those searches ended with another path or site, and had values up to fourfold, or 1.5 eV, apart. RPBE has no dispersion term, so can put a state that dispersion binds, as it does a large adsorbed molecule, far too high. The methods' agreement is therefore also counted without it."], "members": [{"member": "Cl", "note": "In RPBE another of its products lies lower. In such a lowest product the bridging O usually keeps an H, and the graft can gain a further bond to the surface, which the value includes.", "r²SCAN+rVV10": -1.24, "HSE06-D3(BJ)": -1.33, "rev-vdW-DF2": -1.06, "RPBE": -0.09}, {"member": "NMe₂", "note": "Its own record lists a doubt. Its largest rise ends at a product far above its lowest. In such a lowest product the bridging O usually keeps an H, and the graft can gain a further bond to the surface, which the value includes.", "r²SCAN+rVV10": -2.18, "HSE06-D3(BJ)": -2.13, "rev-vdW-DF2": -1.94, "RPBE": -1.07}], "agreement": {"margin": 0.03, "all methods but RPBE": {"on_each_member's_sign": {"agree": 2, "disagree": 0}, "on_each_pair's_order": {"agree": 1, "disagree": 0}}, "all methods": {"on_each_member's_sign": {"agree": 2, "disagree": 0}, "on_each_pair's_order": {"agree": 1, "disagree": 0}}, "HSE06-D3(BJ) against r²SCAN+rVV10": {"on_each_member's_sign": {"agree": 2, "disagree": 0}, "on_each_pair's_order": {"agree": 1, "disagree": 0}, "mean_difference": -0.02, "mean_absolute_difference_as_percent_of_the_mean_size": 4.1, "mean_absolute_difference_in_changes_between_members_as_percent_of_their_mean_size": 14.9}, "rev-vdW-DF2 against r²SCAN+rVV10": {"on_each_member's_sign": {"agree": 2, "disagree": 0}, "on_each_pair's_order": {"agree": 1, "disagree": 0}, "mean_difference": 0.21, "mean_absolute_difference_as_percent_of_the_mean_size": 12.3, "mean_absolute_difference_in_changes_between_members_as_percent_of_their_mean_size": 6.4}, "RPBE against r²SCAN+rVV10": {"on_each_member's_sign": {"agree": 2, "disagree": 0}, "on_each_pair's_order": {"agree": 1, "disagree": 0}, "mean_difference": 1.13, "mean_absolute_difference_as_percent_of_the_mean_size": 66.1, "mean_absolute_difference_in_changes_between_members_as_percent_of_their_mean_size": 4.3}}}]}